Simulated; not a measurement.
{"formula": "SiP", "space_group": "Cmc2_1", "property": "the gap in a hybrid whose share of exact exchange follows the crystal's screening", "method": {"name": "a dielectric-dependent hybrid, starting from the crystal as relaxed in r²SCAN+rVV10", "program": "dft", "run_in": "DD-r²SCANH", "in_general": "DD-r²SCANH is r²SCAN with a share 1/ε∞ of exact exchange at every range. Elements beyond Ni bring spin–orbit coupling, except beside some lanthanides. Zero-point motion, narrowing wide gaps by up to 1 eV, is omitted. Allowing for both, over 39 solids (Riemelmoser et al., 2026, Nat. Commun. 17, 8323) its mean error was 0.1 eV for gaps under 4.5 eV and 0.4 above. HSE06 rivals it only below 2 eV. The DFT code gives the permittivity and the levels, and our own scripts find the band edges among them.", "caveats": ["This hybrid has no fitted number, but its authors chose r²SCAN as its base by agreement with measured band gaps, and this crystal may have been among those compared."]}, "structure": {"cell": {"a": 3.518, "b": 20.508, "c": 13.827}, "sites": [["Si", "4a", 0, 0.0599, 0], ["Si", "4a", 0, 0.1707, 0.0416], ["Si", "4a", 0, 0.2021, 0.6129], ["Si", "4a", 0, 0.205, 0.4438], ["Si", "4a", 0, 0.4326, 0.9288], ["Si", "4a", 0, 0.4356, 0.0981], ["P", "4a", 0, 0.0004, 0.6401], ["P", "4a", 0, 0.1138, 0.3521], ["P", "4a", 0, 0.2311, 0.9018], ["P", "4a", 0, 0.3106, 0.6423], ["P", "4a", 0, 0.3444, 0.1897], ["P", "4a", 0, 0.4589, 0.3993]], "relaxed_in": "r²SCAN+rVV10", "starting_structure": "a measured one from the Crystallography Open Database"}, "values": {"band_gap_by_DD-r²SCANH_in_eV": 2.01, "excess_of_the_least_direct_gap_over_the_band_gap_by_DD-r²SCANH_in_eV": 0.14, "electronic_permittivity_by_r²SCAN": 8.47}, "notes_on_the_results": {"notes": ["The DFT code calculated the crystal as relaxed in r²SCAN+rVV10, with no atom moved, in the dielectric-dependent hybrid DD-r²SCANH, which here is r²SCAN with 11.8% exact exchange at every range.", "That share is the inverse of the electronic permittivity, which by perturbation theory in r²SCAN is 8.47, the mean of the principal values 6.66, 9.04 and 9.72.", "Band gap in DD-r²SCANH, without spin–orbit coupling: 2.01 eV, indirect, from a point near k = (0.07, 0.11, 0) to a point near k = (0.36, 0.93, 0). The least direct gap is 2.15 eV, at a point near k = (0, 0.28, 0). Here k is in the reciprocal axes of the conventional cell."]}, "run_times": {"this_calculation": ["r²SCAN DFPT permittivity and Born charges with their ground state (24 atoms, 40 k-points, 80-point k-mesh for the field's response in a reduced basis, 224-point k-mesh for the sum of the electric susceptibility): 1.9 min on 16 vCPUs (AMD EPYC).", "r²SCAN-based global hybrid single point with band energies (24 atoms, 40 k-points, bands at 8 k-points): 3.3 min on 32 vCPUs (AMD EPYC).", "Together these used 2.3 vCPU-hours."]}}